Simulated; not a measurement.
{"stack_from_the_bottom_up": "Mo(110) | B20 RhSi(001)", "subject": "The electrical resistance and the adhesion of a clean, sharp join of two conductors, as at the floor of a via in a chip's wiring.", "series": ["Sharp joins with Mo(110) (what changes is the other conductor, and with it the match of the lattices)", "Sharp joins with B20 RhSi(001) (what changes is the other conductor, and with it the match of the lattices)"], "method": {"structure": "Plane-wave PAW r²SCAN in our DFT code, at 0 K, with a smooth cutoff centred on 450 eV and no spin–orbit coupling. The slab has 70 atoms and 43 Å², with vacuum beyond it and a dipole correction. Its crystals share one plane lattice, at which each bulk was relaxed along the normal. Each lead's outer planes keep that bulk's spacing, and the upper ones move as one block. The rest was relaxed with 18 k-points in the plane and 0.2 eV of Gaussian smearing, without spin.", "search": "The learned potentials PET-MAD-XS and PET-MAD proposed forms, in 360 relaxations and short anneals. Those varied each crystal's translation and twin, and the number of each lead's atoms at its face (by whole formula units), which come from or go to its bulk. 2 of 2 independent searches ended within 0.01 J/m² of PET-MAD's lowest. r²SCAN relaxed 7 forms, and the lowest that kept both leads' crystals whole is given, whose start PET-MAD had put 0.03 J/m² over its own. The faces, their terminations and orientation, and the repeat were chosen, and not searched. The interfaces were kept sharp, so mixing and reaction weren't tried.", "resistance": "Landauer transmission at zero bias between two semi-infinite perfect crystals, from plane-wave PAW DFT in our DFT code, in r²SCAN, PBEsol and LAK (the meta-GGA of Lebeda, Aschebrock and Kümmel), all on one structure. The junction's potential comes from a slab of 144 atoms, with about 15 Å or more of each crystal, k-points that span 57 Å or more, Fermi–Dirac occupations at 300 K and no search for lower electronic states. Each crystal's potential comes from a bulk run of its own. The plane waves fade out smoothly around 450 eV in r²SCAN, 360 eV in PBEsol and 570 eV in LAK. The conductance per area, G, is averaged over the electrons' energies at 300 K, with the atoms at rest, and is summed over 102 inequivalent k-points in r²SCAN, on a fixed mesh of 20×10. With G₁ and G₂ the perfect crystals' ballistic conductances, the specific resistance is 1/G − (1/G₁ + 1/G₂)/2, a formula that takes the arriving electrons' directions to be randomised. 1 fΩ m² is 10⁻¹⁵ Ω m².", "adhesion": "The work of adhesion parts two materials. A bare lead is left with a perfect, pure face, for which any atoms come from or go to its bulk. Each half keeps the stack's plane lattice, and was shaken and relaxed by r²SCAN, with no search for reconstructions. The energies are single points with 42 k-points and 0.15 eV of smearing, extrapolated to none, each with a search for lower electronic states, which tries other magnetic orders in r²SCAN only. PBEsol and RPBE use r²SCAN's structures, scaled evenly to their own mean volume of the two leads."}, "checks_and_errors": {"resistance": "This method missed its lab check. On sharp joins of 27 pairs of elemental metals, the main method differed from the resistances measured in cold, mostly sputtered multilayers by a factor of 1.8 on average, with 16 too high, and several off by over threefold. A magnet counted by a quarter of the sum of its two spins' resistances. Without the 4 pairs that mix most in those samples the mean factor was 1.6. Where two pairs' measurements differ by over 75%, it ordered them rightly 83% of the time. Through a layer of h-BN it was many orders of magnitude under the one measurement, whose transferred sheet may not have been in clean contact. We found no usable measurement for a conducting liner, a residue or a compound's join. As a second code, SIESTA with TBtrans repeated 88 of our smaller junctions in PBEsol, on the same structures and by the same formula. Of those, 53 had a liner or residue, and 81 were drawn at random. It gave no result on 2 more. It hadn't finished 2 more. Our DFT code's whole resistance differed from SIESTA's by a median 1.9%, and by at most 17%.", "adhesion": "Works of adhesion missed our lab check, on 12 similar pairs, nearly all with Cu. Clean cells at 0 K differed from the measurements, most of which were made hot, by 99% of their size on average (10 too high).", "our_tests_of_these_stacks": "In 12 stacks, longer leads with refined k-points moved the resistance by under 4%, but by 9% through graphene. In eight, denser k-points moved the work by under 1%. Relaxing 4 Å more of each lead moved the work by up to 3%, and the resistance by up to 4% in six joins and by 5, 9 and 21% through three crystalline films. In 12 joins drawn at random, a search of twice the effort from another seed found a form over 0.01 J/m² lower once, by 0.02 J/m². Another orientation can change both values far more. ", "limits": "A real join is often rough, mixed or contaminated. A small repeat has no widely spaced misfit dislocations, and fixes the crystals' orientation and strain."}, "layers_in_r²SCAN": {"lower Mo": {"crystal": "bcc", "surface_cells": 6, "principal_strains_in_the_plane_percent": [2.5, -0.5], "strain_along_the_normal_percent": -1.1}, "upper RhSi": {"crystal": "B20", "surface_cells": 2, "principal_strains_in_the_plane_percent": [0.5, -2.4], "strain_along_the_normal_percent": 1.1, "least_angle_between_its_closest_rows_and_those_of_the_crystal_below_deg": 13}, "atoms_added_to_the_lower_and_the_upper_lead's_perfect_face": [0, 0]}, "resistance": {"by_method": {"r²SCAN": {"specific_resistance_fOhm_m2": 17.3, "conductance_per_fOhm_m2": 0.04356, "perfect_crystal's_ballistic_conductance_per_fOhm_m2": {"lower Mo": 1.15, "upper RhSi": 0.0958}, "percent_of_channels_reflected": {"lower Mo": 96.2, "upper RhSi": 54.5}, "percent_that_must_reflect_for_want_of_a_channel_at_the_same_wavevector_of_this_cell": {"lower Mo": 92.0, "upper RhSi": 0.0}, "change_in_the_resistance_on_every_other_k_point_percent": 1.1}, "PBEsol": {"specific_resistance_fOhm_m2": 16.1, "conductance_per_fOhm_m2": 0.04618, "perfect_crystal's_ballistic_conductance_per_fOhm_m2": {"lower Mo": 1.18, "upper RhSi": 0.0973}, "percent_of_channels_reflected": {"lower Mo": 96.1, "upper RhSi": 52.5}, "percent_that_must_reflect_for_want_of_a_channel_at_the_same_wavevector_of_this_cell": {"lower Mo": 92.0, "upper RhSi": 0.0}, "change_in_the_resistance_on_every_other_k_point_percent": 2.7}, "LAK": {"specific_resistance_fOhm_m2": 18.4, "conductance_per_fOhm_m2": 0.04145, "perfect_crystal's_ballistic_conductance_per_fOhm_m2": {"lower Mo": 1.11, "upper RhSi": 0.0948}, "percent_of_channels_reflected": {"lower Mo": 96.3, "upper RhSi": 56.3}, "percent_that_must_reflect_for_want_of_a_channel_at_the_same_wavevector_of_this_cell": {"lower Mo": 91.0, "upper RhSi": 0.0}, "change_in_the_resistance_on_every_other_k_point_percent": -2.1}}, "range_across_methods_as_percent_of_their_mean": 13.4, "what_it_adds_to_a_via_of_10_by_10_nm_in_r²SCAN_ohm": 173, "specific_resistance_if_the_join_scattered_every_electron_at_random_from_r²SCAN's_leads_fOhm_m2": 5.66}, "adhesion": {"lower Mo | upper RhSi": {"work_of_adhesion_J_m2": {"r²SCAN": 3.52, "PBEsol": 3.81, "RPBE": 2.95}, "work_functions_of_the_parted_faces_in_r²SCAN_eV": {"lower half": 4.46, "upper half": 4.58}}}, "other_low_forms": [{"r²SCAN_energy_over_the_given_form_J_m2": 0.032, "r²SCAN_specific_resistance_fOhm_m2": 24.7, "doubts": ["Some of these results are doubtful; see the notes after them."], "notes_on_the_results": {"doubts": ["In r²SCAN: a crystal's potential in the slab strays from its bulk's by over 0.15 eV somewhere, so the slab may be too short.", "In r²SCAN: a crystal has few channels. "]}}], "with_copper_for_comparison": {"Cu(111) | Mo(110)": {"specific_resistance_fOhm_m2": {"r²SCAN": 1.46, "PBEsol": 1.39, "LAK": 1.53}, "work_of_adhesion_J_m2": {"r²SCAN": 3.58, "PBEsol": 3.82, "RPBE": 2.85}}, "Cu(111) | B20 RhSi(001)": {"specific_resistance_fOhm_m2": {"r²SCAN": 15.0, "PBEsol": 14.5, "LAK": 15.2}, "work_of_adhesion_J_m2": {"r²SCAN": 2.25, "PBEsol": 2.47, "RPBE": 1.6}}}, "bonds_and_charges_in_r²SCAN": {"lower Mo | upper RhSi": {"spacing_of_the_two_first_layers_A": 2.12, "their_ranges_of_heights_A": [0.31, 0.03], "pairs_of_the_two_materials": {"Mo-Si": {"shortest_A": 2.55, "within_3.07_A": {"per_nm2": 18.6, "mean_A": 2.72}}, "Mo-Rh": {"shortest_A": 2.62, "within_3.44_A": {"per_nm2": 27.9, "mean_A": 3.03}}}, "atoms_at_the_interface": {"lower Mo": {"Mo": {"atoms": 6, "mean_bader_charge_e": 0.19}}, "upper RhSi": {"Rh": {"atoms": 2, "mean_bader_charge_e": -1.03}, "Si": {"atoms": 2, "mean_bader_charge_e": 0.46}}}}, "the leads' deeper relaxed planes": {"lower Mo": {"Mo": {"atoms": 12, "mean_bader_charge_e": 0.02}}, "upper RhSi": {"Rh": {"atoms": 8, "mean_bader_charge_e": -0.81}, "Si": {"atoms": 8, "mean_bader_charge_e": 0.83}}}, "net_bader_charge_e_per_nm2": {"lower Mo": 3.0, "upper RhSi": -3.0}}, "notes": ["In r²SCAN, PBEsol and LAK: a crystal has few channels. "], "structure": {"about": "The relaxed slab. Its first 12 atoms and its next 16 are perfect crystal, which the lower and the upper lead continue.", "cell_A": [[4.5694, 0.0, 0.0], [0.0, 9.409, 0.0], [0.0, 0.0, 35.0]], "atoms_A": [["Mo", 0.0, 3.136, 8.704], ["Mo", 2.285, 1.568, 8.704], ["Mo", 0.0, 0.0, 8.704], ["Mo", 2.285, 7.841, 8.704], ["Mo", 0.0, 6.273, 8.704], ["Mo", 2.285, 4.705, 8.704], ["Mo", 0.0, 1.568, 6.5], ["Mo", 2.285, 0.0, 6.5], ["Mo", 0.0, 7.841, 6.5], ["Mo", 2.285, 6.273, 6.5], ["Mo", 0.0, 4.705, 6.5], ["Mo", 2.285, 3.136, 6.5], ["Rh", 2.4, 5.964, 24.471], ["Rh", 2.4, 1.26, 24.471], ["Si", 0.094, 6.857, 24.51], ["Si", 0.094, 2.152, 24.51], ["Si", 2.378, 3.626, 25.367], ["Si", 2.378, 8.33, 25.367], ["Rh", 0.116, 4.518, 25.406], ["Rh", 0.116, 9.223, 25.406], ["Rh", 3.791, 6.871, 26.838], ["Rh", 3.791, 2.166, 26.838], ["Si", 1.528, 5.978, 26.877], ["Si", 1.528, 1.273, 26.877], ["Si", 3.813, 4.505, 27.735], ["Si", 3.813, 9.209, 27.735], ["Rh", 1.506, 3.612, 27.774], ["Rh", 1.506, 8.316, 27.774], ["Mo", 4.515, 7.86, 15.318], ["Mo", 2.322, 6.243, 15.141], ["Mo", 0.043, 4.673, 15.445], ["Mo", 2.358, 3.163, 15.318], ["Mo", 4.545, 1.554, 15.145], ["Mo", 2.264, 9.375, 15.45], ["Mo", 0.006, 6.28, 13.113], ["Mo", 2.311, 4.682, 13.125], ["Mo", 0.033, 3.152, 13.125], ["Mo", 2.285, 1.573, 13.115], ["Mo", 4.557, 9.391, 13.123], ["Mo", 2.26, 7.854, 13.12], ["Mo", 0.01, 4.707, 10.917], ["Mo", 2.297, 3.134, 10.914], ["Mo", 0.005, 1.566, 10.909], ["Mo", 2.283, 0.004, 10.917], ["Mo", 4.562, 7.84, 10.914], ["Mo", 2.286, 6.274, 10.907], ["Rh", 1.198, 6.945, 17.424], ["Rh", 1.116, 2.189, 17.438], ["Si", 3.51, 6.069, 17.408], ["Si", 3.401, 1.315, 17.412], ["Si", 1.234, 4.581, 17.875], ["Si", 1.144, 9.286, 17.936], ["Rh", 3.497, 3.698, 18.222], ["Rh", 3.501, 8.395, 18.276], ["Rh", 2.446, 5.956, 19.696], ["Rh", 2.433, 1.273, 19.703], ["Si", 0.206, 6.909, 19.815], ["Si", 0.192, 2.226, 19.828], ["Si", 2.435, 3.617, 20.509], ["Si", 2.432, 8.314, 20.528], ["Rh", 0.203, 4.538, 20.708], ["Rh", 0.205, 9.246, 20.714], ["Rh", 3.79, 6.87, 22.104], ["Rh", 3.782, 2.171, 22.104], ["Si", 1.547, 5.977, 22.149], ["Si", 1.537, 1.277, 22.157], ["Si", 3.823, 4.5, 22.993], ["Si", 3.823, 9.204, 22.994], ["Rh", 1.518, 3.596, 23.046], ["Rh", 1.523, 8.299, 23.042]]}, "run_times": ["r²SCAN relaxation of a bulk crystal, in our DFT code (1 atoms): 4 s on 8 vCPUs (AMD EPYC).", "r²SCAN relaxation of a bulk crystal, in our DFT code (8 atoms): 11 s on 16 vCPUs (Intel Xeon).", "r²SCAN relaxation of the bulk crystals on their common plane lattice, in our DFT code (8 atoms): 24 s on 16 vCPUs (AMD EPYC).", "search for the stack's forms with the learned potentials PET-MAD-XS and PET-MAD, 2 runs (70 atoms): 267 to 417 s each on 16 vCPUs (AMD EPYC, Intel Xeon).", "r²SCAN relaxation of the stack, in our DFT code, 7 runs (68 to 70 atoms): 155 to 1,234 s each on 16 vCPUs (AMD EPYC, Intel Xeon).", "r²SCAN single point of a strained bulk crystal, in our DFT code (8 atoms): 112 s on 16 vCPUs (Intel Xeon).", "r²SCAN single point, in our DFT code, 4 runs (30 to 70 atoms): 334 to 868 s each on 16 vCPUs (AMD EPYC, Intel Xeon).", "r²SCAN relaxation of one of the parted halves, in our DFT code, 2 runs (30 to 40 atoms): 34 to 122 s each on 16 vCPUs (AMD EPYC, Intel Xeon).", "PBEsol relaxation of a bulk crystal, in our DFT code (1 atoms): 6 s on 8 vCPUs (AMD EPYC).", "PBEsol relaxation of a bulk crystal, in our DFT code (8 atoms): 9 s on 16 vCPUs (AMD EPYC).", "PBEsol single point, in our DFT code, 3 runs (30 to 70 atoms): 121 to 977 s each on 16 vCPUs (AMD EPYC, Intel Xeon).", "RPBE relaxation of a bulk crystal, in our DFT code (1 atoms): 6 s on 8 vCPUs (AMD EPYC).", "RPBE relaxation of a bulk crystal, in our DFT code (8 atoms): 29 s on 16 vCPUs (Intel Xeon).", "RPBE single point, in our DFT code, 3 runs (30 to 70 atoms): 127 to 1,030 s each on 16 vCPUs (AMD EPYC, Intel Xeon).", "r²SCAN transmission in our DFT code, 2 runs (144 atoms): 69 to 72 s each on one H100.", "PBEsol transmission in our DFT code (144 atoms): 80 s on one H100.", "LAK transmission in our DFT code (144 atoms): 91 s on one H100."]}